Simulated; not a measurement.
{"formula": "Nb2FeAl3", "space_group": "P6_3/mmc", "property": "optical response and colour of a metal", "method": {"name": "r²SCAN", "program": "dft", "known_error": "In our tests on 21 metals, its reflectance near 633 nm missed the measured one by 4 percentage points in the median, but by 19 to 28 in copper, TiN and AuAl₂, and in an earlier test by 38 in VN."}, "notes": ["The spectrum is that of independent particles, without local fields or spin–orbit coupling. The free electrons' damping isn't calculated, but taken as 0.1 eV. The transitions between bands are smeared by 0.1 eV, and their lifetimes, which would smooth peaks and dips, are left out.", "A reflectance is a flat surface's at normal incidence, and the colour is that of its mirror reflection in daylight. They and ε are means over polarisations. The film is free-standing and has that mean ε, and the sunlight is AM1.5G. The sphere is far smaller than the wavelength, and a value for a range is a mean over photon energy.", "These are the figures of the magnetic order that is given, and can change much with that order. The plasma energy and colour can be far off if the moments are false.", "The lowest plasmon is taken as the first energy at which ε₁ rises through zero with an ε₂ under 2, or under 5 if that zero is sharp. The strongest peak of energy loss can lie far higher. Over 8 eV ε₁ often grazes zero, so the plasmon can be many eV wide, and another zero could have counted. Its energy hasn't been tested against measurement.", "The remaining notes are on the crystal's structure and ground state.", "r²SCAN can give a metal moments that are too large, or that the real one lacks, and can choose the wrong order."], "values": {"unscreened_plasma_energy_of_free_electrons_eV": 2.47, "polarisation_of_plasmon_and_onset": "none, as they are those of the mean ε", "lowest_plasmon_eV": 18.72, "interband_onset_eV": null, "reflectance_percent": {"450 nm": 53, "550 nm": 53, "633 nm": 54, "650 nm": 54}, "permittivity_at_633_nm": {"ε1": 2.9, "ε2": 23}, "interband_ε2": {"0.5 eV": 64, "0.75 eV": 43, "1 eV": 37, "1.25 eV": 41, "1.5 eV": 28, "2 eV": 22, "3 eV": 17, "5 eV": 7.9}, "colour_CIELAB": {"L*": 78, "a*": 0, "b*": 0, "C*": 1}, "sunlight_absorbed_by_an_opaque_piece_percent": 43, "daylight_through_a_10_nm_film_percent": 20, "width_of_hyperbolic_range_eV": 0.0, "absorption_of_a_small_sphere_in_water_um2_per_um3": {"400 to 700 nm": 12, "700 to 1350 nm": 4.5}, "mean_interband_ε2_from_800_to_2500_nm": 41}, "structure": {"cell": {"a": 5.098, "c": 8.051}, "sites": [["Nb", "4f", "1/3", "2/3", 0.0665], ["Fe", "2a", 0, 0, 0], ["Al", "6h", 0.8325, 0.665, 0.25]], "relaxed_in": "r²SCAN", "starting_structure": "a calculated one from the Alexandria database"}, "ground_state": {"method": "r²SCAN", "program": "dft", "energy_above_hull_meV_per_atom": 0, "magnetic_order": "antiferromagnetic"}, "notes_on_the_results": {"notes": ["The mean ε₁ first rises through zero at 0.50 eV, but with an ε₂ of 68 that is too damped to count as a plasmon. The lowest zero that is sharp, or has little loss, is the plasmon at 18.72 eV.", "Up to 8 eV, the mean ε₂ of the transitions between bands has a local peak of 11 at 5.9 eV. It is already over 1 at 0.3 eV, the lowest energy that is looked at, so no onset is given. A clear window, in which it stays under 1 just above the plasmon, is looked for only where the plasmon lies under 5 eV.", "At 633 nm, depending on the polarisation, it reflects 51% across c and 59% along c, a contrast of 8 points.", "The absorption of a small sphere of it in water has no strong, clear peak between 0.5 and 5 eV, but rises to 51 μm² per μm³ by 5 eV. The sphere's plasmon needs ε₁ near −3.5 and a small ε₂.", "From 1.98 eV to 3.06 eV, ε₁ is negative for one polarisation and positive for another, and that is the widest of several such stretches. But to count as hyperbolic it has to be larger in size than ε₂ in both, and no such range is 0.05 eV wide. Within that stretch it comes nearest at 2.74 eV, where ε is 2.3 + 18i across c and −2.8 + 21i along c."]}, "run_times": {"this_property": ["r²SCAN single point with independent-particle optics (12 atoms, 600 k-points, 138 bands, k·p interpolation between the k-points, spin-polarised): 60 s on 16 vCPUs (AMD EPYC)."]}}